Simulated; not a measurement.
{"reaction": "[TaO(OH)₃(H₂O)₂] + C₆H₆O₃ ⇌ [Ta(C₆H₅O₃)(OH)₄] + 2 H₂O", "what": "Exchange of hydroxide, oxide or water for C₆H₆O₃, to give Ta(V) with 1 × maltolate, at a net charge of 0", "ligand": {"name": "maltolate", "as_a_neutral_molecule": "C₆H₆O₃", "SMILES_without_its_movable_protons,_and_with_its_donors_numbered": "Cc1occc(=[O:1])c1[O-:2]"}, "about": "An equilibrium in water at 25 °C and infinite dilution, of the sort that decides what wet etches, cleans and polishes dissolve and keep in solution. A complex here has one central atom, and is given in its lowest form found, with whatever number of bound waters that has. Ions and ligands are crossed to fill series, so many of these species would really precipitate, polymerise or react further, or form too slowly to be seen, and none of that is considered.", "series": ["Exchange of hydroxide, oxide or water for C₆H₆O₃, to give M(V) with 1 × maltolate, at a net charge of 0", "Exchange of hydroxide, oxide or water for L, with a charge of 0, to give Ta(V) with 1 × L, at a net charge of 0", "Exchange of hydroxide, oxide or water for C₆H₆O₃, to give Ta(V) with n × maltolate, at a net charge of 0", "Exchange of hydroxide, oxide or water for C₆H₆O₃, to give Ta(V) with 1 × maltolate, at a net charge of q"], "method": {"solvent": "There are two models of the water, both inside a continuum. The fuller one gives each solute 12 explicit outer waters, beyond any that are bound to its centre. The other has no outer waters. The continuum has no hydrogen bonds, and hydrates small or highly charged ions too weakly, so without outer waters a reaction that neutralises charge is often too favourable by many powers of ten.", "structures": "The learned potential OrbMol-v2, with a cheap continuum and corrections from DFT, searched the number of bound waters, the donors, the protons' places, the shape and the conformation. The lowest forms were then relaxed in B3LYP-D4 by PySCF, in C-PCM water with SMD's radii, with def2-SVP on H to F, def2-TZVP on heavier atoms (less the main groups' f functions), and diffuse functions on N, chalcogens and halogens. They were ranked by their free energy in ωB97M-V, the main method, less 8 kJ/mol for each bound water, which is our estimate of its gain from outer waters. The lowest was given outer waters, as were any close second and any likely form with one or two more bound waters, which may last only among outer ones. The lowest of those was then taken, by that method and the potential's vibrations, or by DFT's own where those were in doubt. It's used in every method. The model with no outer waters uses the form from which that cluster was begun, which needn't be its own lowest. Except under its clusters, a species is described below as it is with no outer waters.", "outer_waters": "The learned potential searched about 250 arrangements of the outer waters on that form, and B3LYP-D4 relaxed the whole of the likeliest cluster in which the solute keeps its protons and ligands. Its vibrations are from one-sided differences of DFT's forces, less the potential's estimate of their anharmonic error. A solute X has the chemical potential of X(H₂O)₁₂, less that of (H₂O)₁₂ at a twelfth of the liquid's concentration. One minimum so stands for the liquid's many arrangements. Bound waters may come off as it relaxes, which leaves more than 12 outer ones, and those further ones are subtracted at water's own chemical potential. The solute's conformation isn't searched again among the waters, so it may keep an inner hydrogen bond that they would really open. A free ligand, or an ion with only water's ligands, usually has the mean of two or three independent searches. Any CCSD(T) value with outer waters is ωB97M-V's, plus what CCSD(T) changes in the reaction without them, in which each proton is for this counted as H₃O⁺ less H₂O. There is none if a species has another form among the waters.", "free_energies": "All methods share the terms for nuclear motion: a rigid rotor with B3LYP-D4's unscaled harmonic vibrations, from differences of its forces, with Grimme's free-rotor entropy for modes under about 100 cm⁻¹. Small imaginary wavenumbers, which waters' nearly free turns often give, count as real. The terms include the spin's multiplicity and the symmetry number, which for a complex and its clusters is that of its donors on the nearest ideal polyhedron, halved if it's chiral and its ligand isn't. A linear complex has the whole molecule's, if that is larger. Other forms, conformers and orbital degeneracy aren't counted. Solutes are at 1 mol/L, and water is the pure liquid.", "stand_ins": "So it searched again, with a closed-shell element standing in for the centre, for the outer waters of [TaO(OH)₃(H₂O)₂], and for the outer waters of [Ta(C₆H₅O₃)(OH)₄]. DFT relaxed both results with the real element, and the second was taken if it was clearly lower or a new form.", "energies": "Final energies are single points by PySCF, in the def2-TZVPD basis with density fitting, in SMD's continuum of water at 25 °C, with SMD18's radii for Br and I and at least 2 Å for each metal. Elements past Kr have def2's scalar-relativistic core potentials, and there is no other relativity, no spin–orbit coupling and no counterpoise correction. The second continuum is C-PCM, with 1.2 times the van der Waals radii (1.32 Å for H, and at least 2.4 Å for metals) and no surface tensions. The values in a vacuum are on the same structures. There most ions with two or more negative charges don't bind their last electrons, which only the basis holds in. CCSD(T) is a composite estimate of its basis limit in a vacuum, with ωB97M-V's solvation energy added: Hartree–Fock in quadruple zeta, MP2's correlation extrapolated from triple and quadruple zeta (both by PySCF), and Psi4's DLPNO-CCSD(T) less its local MP2 in triple zeta, with its normal cut-offs, but for a tight one on pairs and looser ones on triples. The bases are jun-cc-pV(n+d)Z for H, B to F and Al to Cl, cc-pwCVnZ for the d block, and aug-cc-pwCVnZ less its highest diffuse shell for the heavier p block, with core potentials from Cu on. The d block's outer cores and the heavier p block's d shells are correlated, and other cores are frozen. On 14 small reactions of ours, the local approximation was 0.014 eV (0.6% of their mean size) from canonical CCSD(T) on average, and at most 0.04 eV (3%), and bound every complex a little too weakly. The local approximation can err more for a metal's oxo ions than for other species. On seven such reactions it was within 0.04 eV of canonical CCSD(T) for four, and off by 1.0, 2.2 and 2.3 powers of ten for the rest, the last being for HMnO₄'s pKa with no outer waters, which it puts at −2.0 against the canonical −4.3 (about 50% off).", "water": "With outer waters, a water molecule's chemical potential is the step from (H₂O)₁₂ to (H₂O)₁₃, by the means of about 16 searches of each. Without them, it's that of one molecule in the continuum, at 55.34 mol/L.", "properties": "Charges, spins and Wiberg's bond orders are of ωB97M-V's orbitals in SMD, in intrinsic atomic orbitals that are built on the free atoms' Hartree–Fock orbitals. The frontier levels are that calculation's too, where the lowest empty one is often a diffuse state, and the dipole is about the centre of mass.", "tests": "Of 464 species that were searched again with twice the starts, 13 came out over 14 kJ/mol lower with outer waters, which is 2.5 powers of ten in a constant, and 13 as much higher. The largest fall was 25 kJ/mol. Of 925 searches of outer waters on ions that had several, 1 ended over 25 kJ/mol above their middle one, or the lower of two. Such a stray is left out, but wouldn't be noticed in a complex with a ligand, which nearly always has only one. In 189 reactions with no outer waters, ωB97M-V/def2-QZVPPD was 2.9 kJ/mol from the main method on average (4.2% of their free energies' mean size). In 189 reactions with no outer waters, ωB97M-V by Psi4 was 0.9 kJ/mol from the main method on average (1.3% of their free energies' mean size).", "runs": "The runs below include those on rival forms, whose warnings needn't apply to the forms that are used."}, "results": [{"model": "with 12 outer waters", "equation": "[TaO(OH)₃(H₂O)₂] + C₆H₆O₃ ⇌ [Ta(C₆H₅O₃)(OH)₄] + 2 H₂O", "known_error": "We found too few measured constants of this sort to check it. As a rough guide, this is the check of our binding constants. Against 553 binding constants that were measured, or follow from measured constants, ωB97M-V's values with 12 outer waters were 2.5 powers of ten off on average (50% of their mean size), with a mean error of +1.8.", "scatter": "Independent searches of one solute's outer waters scatter by about 6 kJ/mol, which here is a standard deviation of about 1.4 in the value.", "log₁₀ K of exchange": {"ωB97M-V": 6.7, "PBE0-D3(BJ)": 8.2, "r²SCAN-D4": 7.4}}, {"model": "with no outer waters", "equation": "[TaO(OH)₃(H₂O)₂] + C₆H₆O₃ ⇌ [Ta(C₆H₅O₃)(OH)₄] + 2 H₂O", "known_error": "We found too few measured constants of this sort to check it. As a rough guide, this is the check of our binding constants. Against 553 binding constants that were measured, or follow from measured constants, ωB97M-V's values with no outer waters were 9.3 powers of ten off on average (185% of their mean size), with a mean error of +9.3.", "log₁₀ K of exchange": {"ωB97M-V": 9.4, "PBE0-D3(BJ)": 9.7, "r²SCAN-D4": 9.8, "LC-ωPBE-D3(BJ)": 10.1}, "in_another_continuum": {"ωB97M-V in C-PCM": 12.0}}], "free_energy's_parts_kJ_per_mol": {"ωB97M-V energy in a vacuum": -154.6, "ωB97M-V SMD solvation": 113.1, "B3LYP-D4 nuclear motion, with spin and symmetry": -12.1, "total with no outer waters": -53.7, "ωB97M-V change to the model with outer waters": 15.6, "total with 12 outer waters": -38.1}, "species": [{"species": "[TaO(OH)₃(H₂O)₂]", "spin": "singlet", "coordination_number": 6, "shape": "distorted octahedral", "opposite_each_other": ["H₂O and O", "H₂O and OH", "OH and OH"], "bonds_to_the_centre": [{"donor": "O", "B3LYP-D4_lengths_Å": [1.771], "ωB97M-V_bond_orders": [1.7]}, {"donor": "OH", "B3LYP-D4_lengths_Å": [1.96, 1.98, 1.981], "ωB97M-V_bond_orders": [0.83, 0.78, 0.77]}, {"donor": "H₂O", "B3LYP-D4_lengths_Å": [2.268, 2.445], "ωB97M-V_bond_orders": [0.3, 0.19]}], "ωB97M-V_charges_e": {"Ta": 1.89, "OH, on average": -0.46, "H₂O, on average": 0.16, "O": -0.81}, "most_positive_proton": {"on": "O", "ωB97M-V_charge_e": 0.441, "B3LYP-D4_bond_length_Å": 0.971}, "ωB97M-V_levels_eV": {"highest filled": -10.552, "lowest empty": 0.612}, "ωB97M-V_dipole_D": 18.75, "ωB97M-V_SMD_solvation_energy_kJ_per_mol": -246.6, "CCSD_T1_diagnostic": 0.0189, "B3LYP-D4_zero_point_energy_kJ_per_mol": 237.2, "symmetry_number": 1, "searched": {"relaxations by the learned potential": 264, "constitutions ranked by DFT": 14, "forms that DFT began to relax": 7}, "other_forms": [{"form": "[Ta(OH)₅(H₂O)]", "spin": "singlet", "shape": "octahedral", "donors": {"OH": 5, "H₂O": 1}, "free_energy_above_it_with_no_outer_waters_kJ_per_mol": {"ωB97M-V": -6.3, "PBE0-D3(BJ)": -4.6, "r²SCAN-D4": -7.1, "LC-ωPBE-D3(BJ)": -8.1}}, {"form": "[Ta(OH)₅]", "spin": "singlet", "shape": "trigonal bipyramidal", "donors": {"OH": 5}, "free_energy_above_it_with_no_outer_waters_kJ_per_mol": {"ωB97M-V": 4.1, "PBE0-D3(BJ)": -0.4, "r²SCAN-D4": 3.8, "LC-ωPBE-D3(BJ)": -0.5}}], "forms_compared_with_outer_waters": {"about": "Each is from its own search, and as DFT left it. Their free energies are by ωB97M-V and the learned potential's vibrations, and are unsure by about 10 kJ/mol. ", "forms": [{"form": "[TaO(OH)₃(H₂O)₂]", "spin": "singlet", "shape": "octahedral", "donors": {"OH": 3, "H₂O": 2, "O": 1}, "free_energy_kJ_per_mol": 0}, {"form": "[Ta(OH)₅(H₂O)]", "spin": "singlet", "shape": "octahedral", "donors": {"OH": 5, "H₂O": 1}, "free_energy_kJ_per_mol": 1}]}, "its_clusters_with_outer_waters": [{"hydrogen_bonds_given_to_the_outer_waters": 6, "hydrogen_bonds_taken_from_them": 4, "ωB97M-V_charge_on_them_e": 0.1, "B3LYP-D4_bonds_to_the_centre_Å": {"O": [1.796], "OH": [1.96, 1.962, 2.007], "H₂O": [2.196, 2.381]}, "ωB97M-V_chemical_potential_less_that_with_no_outer_waters_kJ_per_mol": -24.8}, {"hydrogen_bonds_given_to_the_outer_waters": 7, "hydrogen_bonds_taken_from_them": 6, "ωB97M-V_charge_on_them_e": 0.1, "B3LYP-D4_bonds_to_the_centre_Å": {"O": [1.787], "OH": [1.928, 1.988, 2.009], "H₂O": [2.242, 2.423]}, "ωB97M-V_chemical_potential_less_that_with_no_outer_waters_kJ_per_mol": -14.5}]}, {"species": "C₆H₆O₃", "spin": "singlet", "the_ligands'_movable_protons_are_on": {"phenolic O": 1}, "most_positive_proton": {"on": "O", "ωB97M-V_charge_e": 0.414, "B3LYP-D4_bond_length_Å": 0.978}, "ωB97M-V_most_negative_donor's_charge_e": -0.65, "ωB97M-V_levels_eV": {"highest filled": -8.84, "lowest empty": 0.68}, "ωB97M-V_dipole_D": 6.13, "ωB97M-V_SMD_solvation_energy_kJ_per_mol": -30.5, "CCSD_T1_diagnostic": 0.0155, "B3LYP-D4_zero_point_energy_kJ_per_mol": 293.5, "symmetry_number": 1, "searched": {"relaxations by the learned potential": 132, "constitutions ranked by DFT": 2, "forms that DFT began to relax": 2}, "its_clusters_with_outer_waters": [{"hydrogen_bonds_given_to_the_outer_waters": 1, "hydrogen_bonds_taken_from_them": 3, "ωB97M-V_charge_on_them_e": -0.08, "ωB97M-V_chemical_potential_less_that_with_no_outer_waters_kJ_per_mol": 12.6}, {"hydrogen_bonds_given_to_the_outer_waters": 1, "hydrogen_bonds_taken_from_them": 4, "ωB97M-V_charge_on_them_e": -0.12, "ωB97M-V_chemical_potential_less_that_with_no_outer_waters_kJ_per_mol": 14.4}, {"hydrogen_bonds_given_to_the_outer_waters": 1, "hydrogen_bonds_taken_from_them": 3, "ωB97M-V_charge_on_them_e": -0.07, "ωB97M-V_chemical_potential_less_that_with_no_outer_waters_kJ_per_mol": 21.1}]}, {"species": "[Ta(C₆H₅O₃)(OH)₄]", "spin": "singlet", "coordination_number": 6, "shape": "distorted octahedral", "opposite_each_other": ["OH and OH", "OH and carbonyl O of C₆H₅O₃", "OH and phenolic O of C₆H₅O₃"], "bonds_to_the_centre": [{"donor": "phenolic O of C₆H₅O₃", "B3LYP-D4_lengths_Å": [2.069], "ωB97M-V_bond_orders": [0.58]}, {"donor": "carbonyl O of C₆H₅O₃", "B3LYP-D4_lengths_Å": [2.21], "ωB97M-V_bond_orders": [0.38]}, {"donor": "OH", "B3LYP-D4_lengths_Å": [1.921, 1.948, 1.967, 1.971], "ωB97M-V_bond_orders": [0.94, 0.89, 0.83, 0.81]}], "ωB97M-V_charges_e": {"Ta": 1.99, "C₆H₅O₃": -0.33, "OH, on average": -0.41}, "most_positive_proton": {"on": "O", "ωB97M-V_charge_e": 0.421, "B3LYP-D4_bond_length_Å": 0.968}, "ωB97M-V_levels_eV": {"highest filled": -8.76, "lowest empty": 0.206}, "ωB97M-V_dipole_D": 12.62, "ωB97M-V_SMD_solvation_energy_kJ_per_mol": -102.4, "CCSD_T1_diagnostic": 0.0183, "B3LYP-D4_zero_point_energy_kJ_per_mol": 401.0, "symmetry_number": 1, "searched": {"relaxations by the learned potential": 176, "constitutions ranked by DFT": 30, "forms that DFT began to relax": 9}, "other_forms": [{"form": "[Ta(C₆H₅O₃)(OH)₄(H₂O)]", "spin": "singlet", "shape": "octahedral", "donors": {"phenolic O of C₆H₅O₃": 1, "OH": 4, "H₂O": 1}, "free_energy_above_it_with_no_outer_waters_kJ_per_mol": {"ωB97M-V": 26.5, "PBE0-D3(BJ)": 25.5, "r²SCAN-D4": 25.3, "LC-ωPBE-D3(BJ)": 26.3}}, {"form": "[TaO(C₆H₅O₃)(OH)₂]", "spin": "singlet", "shape": "square pyramidal", "donors": {"carbonyl O of C₆H₅O₃": 1, "phenolic O of C₆H₅O₃": 1, "OH": 2, "O": 1}, "free_energy_above_it_with_no_outer_waters_kJ_per_mol": {"ωB97M-V": 17.8, "PBE0-D3(BJ)": 10.4, "r²SCAN-D4": 19.3, "LC-ωPBE-D3(BJ)": 16.7}}], "B3LYP-D4_harmonic_wavenumbers_cm⁻¹": "46 69 76 79 106 161 163 175 177 198 218 223 233 251 274 301 305 352 359 363 450 468 481 500 534 537 549 550 555 578 620 643 648 676 750 763 842 865 941 968 1033 1068 1106 1220 1279 1301 1370 1398 1415 1418 1497 1547 1601 1655 3035 3108 3168 3232 3253 3801 3821 3829 3831", "B3LYP-D4_atoms_Å": "Ta 0.000 0.000 0.000; C 5.090 -0.179 -0.217; C 4.151 0.898 -0.614; O 4.751 2.005 -1.114; C 4.067 3.074 -1.524; C 2.705 3.135 -1.469; C 2.010 2.010 -0.956; O 0.736 1.907 -0.840; C 2.777 0.872 -0.521; O 2.063 -0.144 -0.055; H 4.535 -1.044 0.166; H 5.779 0.182 0.564; H 5.698 -0.494 -1.081; H 4.717 3.867 -1.895; H 2.176 4.023 -1.812; O -0.435 -1.745 0.748; O -1.728 0.804 -0.237; O 0.062 -0.778 -1.806; O 0.273 0.774 1.792; H -0.486 -1.857 1.710; H -1.952 1.681 -0.582; H 0.848 -1.132 -2.245; H 1.118 0.801 2.263", "its_clusters_with_outer_waters": [{"hydrogen_bonds_given_to_the_outer_waters": 3, "hydrogen_bonds_taken_from_them": 5, "ωB97M-V_charge_on_them_e": -0.07, "B3LYP-D4_bonds_to_the_centre_Å": {"phenolic O of C₆H₅O₃": [2.111], "carbonyl O of C₆H₅O₃": [2.211], "OH": [1.888, 1.936, 1.957, 2.005]}, "ωB97M-V_chemical_potential_less_that_with_no_outer_waters_kJ_per_mol": -6.1}], "the_first_cluster's_B3LYP-D4_atoms_Å": "Ta 0.000 0.000 0.000; C 4.847 -1.548 0.570; C 4.299 -0.379 -0.161; O 5.224 0.373 -0.802; C 4.907 1.459 -1.507; C 3.619 1.892 -1.642; C 2.600 1.148 -0.997; O 1.342 1.417 -1.039; C 2.975 -0.005 -0.230; O 1.976 -0.647 0.363; H 4.052 -2.280 0.759; H 5.266 -1.234 1.541; H 5.652 -2.018 -0.013; H 5.780 1.936 -1.952; H 3.392 2.780 -2.231; O -0.752 -1.447 1.044; O -1.453 1.072 -0.551; O 0.057 -1.095 -1.621; O 0.287 1.129 1.631; H -0.720 -1.425 2.038; H -1.588 2.056 -0.658; H 0.681 -1.851 -1.770; H 1.020 0.958 2.240; O 0.355 3.531 -2.596; H -0.277 3.089 -3.218; H 0.770 2.792 -2.103; O -1.564 2.331 -4.168; H -1.465 1.355 -4.063; H -2.359 2.569 -3.641; O 2.378 -4.049 2.625; H 2.023 -4.494 3.409; H 2.408 -3.091 2.865; O 0.523 -3.902 0.604; H 0.056 -3.047 0.758; H 1.177 -3.978 1.343; O -3.688 3.105 -2.487; H -4.164 3.891 -2.794; H -3.099 3.425 -1.769; O -1.273 -0.406 -3.891; H -0.774 -0.665 -3.074; H -0.762 -0.780 -4.624; O -0.382 -1.483 3.717; H -0.700 -0.678 4.154; H 0.590 -1.353 3.611; O 2.263 -1.334 2.999; H 2.987 -0.827 3.393; H 2.217 -1.053 2.052; O -1.290 -5.974 0.732; H -1.798 -5.847 1.547; H -0.653 -5.219 0.714; O -0.560 3.709 1.788; H 0.224 4.268 1.898; H -0.214 2.779 1.760; O 1.728 -3.234 -1.746; H 1.344 -3.583 -0.901; H 1.510 -3.897 -2.418; O -1.640 3.728 -0.722; H -1.264 3.858 0.185; H -0.882 3.825 -1.352"}], "run_times": ["a search by a learned potential (OrbMol-v2, with a cheap continuum), with single points by B3LYP-D4 in C-PCM water in PySCF, 3 runs (3 to 15 atoms): 18 to 154 s each on 8 vCPUs (AMD EPYC, Intel Xeon).", "relaxation of the likeliest forms by B3LYP-D4 in C-PCM water, in PySCF, 2 runs (14 to 26 atoms): 387 to 986 s each on 8 vCPUs (AMD EPYC).", "a search by a learned potential (OrbMol-v2, with a cheap continuum), with single points and forces by B3LYP-D4 in C-PCM water in PySCF, 2 runs (20 to 29 atoms): 181 to 2,124 s each on 8 vCPUs (AMD EPYC).", "relaxation of the likeliest forms by B3LYP-D4 in C-PCM water, in PySCF, 3 runs (3 to 15 atoms): 17 to 198 s each on 4 vCPUs (AMD EPYC, Intel Xeon).", "vibrations by B3LYP-D4 in C-PCM water, in PySCF, 2 runs (3 to 11 atoms): 5 to 230 s each on 4 vCPUs (AMD EPYC, Intel Xeon).", "def2-TZVPD single points in PySCF, in four functionals in SMD water, and in ωB97M-V also in C-PCM and a vacuum, 8 runs (3 to 20 atoms): 11 to 952 s each on 4 vCPUs (AMD EPYC, Intel Xeon).", "vibrations by B3LYP-D4 in C-PCM water, in PySCF, 6 runs (14 to 26 atoms): 143 to 1,449 s each on 16 vCPUs (AMD EPYC).", "a search for forms with more bound waters by a learned potential (OrbMol-v2, with a cheap continuum), with single points by B3LYP-D4 in C-PCM water in PySCF, 2 runs (17 to 26 atoms): 41 to 116 s each on 8 vCPUs (AMD EPYC).", "a search of outer waters by a learned potential (OrbMol-v2, with a cheap continuum), 8 runs (50 to 59 atoms): 520 to 1,418 s each on 32 vCPUs (AMD EPYC, Intel Xeon).", "relaxation with outer waters by B3LYP-D4 in C-PCM water, in PySCF, 13 runs (50 to 59 atoms): 409 to 2,371 s each on 16 vCPUs (AMD EPYC, Intel Xeon).", "a search of outer waters by a learned potential (OrbMol-v2, with a cheap continuum), with a closed-shell stand-in for the centre, 5 runs (50 to 59 atoms): 758 to 1,274 s each on 32 vCPUs (AMD EPYC, Intel Xeon).", "def2-TZVPD single points in PySCF, in three functionals in SMD water, 7 runs (50 to 51 atoms): 920 to 1,669 s each on 16 vCPUs (AMD EPYC, Intel Xeon).", "vibrations with outer waters by B3LYP-D4 in C-PCM water, in PySCF, 13 runs (50 to 59 atoms): 1,224 to 2,691 s each on 32 vCPUs (AMD EPYC, Intel Xeon).", "def2-TZVPD single points in PySCF, in four functionals in SMD water, and in ωB97M-V also in C-PCM and a vacuum, 3 runs (23 to 26 atoms): 563 to 794 s each on 8 vCPUs (AMD EPYC).", "def2-TZVPD single points in PySCF, in three functionals in SMD water (59 atoms): 1,437 s on 32 vCPUs (AMD EPYC)."]}